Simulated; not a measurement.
{"formula": "KNa2BN2", "space_group": "I4/mmm", "property": "refractive index and optical absorption", "method": {"name": "r²SCAN by independent particles, moved to HSE06's gap, without excitons, local fields, phonons or spin–orbit coupling", "program": "dft", "known_error": "In our tests on 54 crystals with direct gaps over 1.2 eV, it missed the refractive index measured below the gap by 3% on average, while Abbe numbers were about a quarter too high, and absorption near the edge was often only half the measured."}, "notes": ["Local fields, which are strong in a molecule or a molecular ion, would lower the index most along its bonds, and can halve the birefringence.", "The onsets share the error of HSE06's gap. In our tests on 150 semiconductors to which it gave 1 to 4 eV, HSE06 missed the measured gap by 0.3 eV on average, and was up to about 1 eV too narrow in ionic ones.", "The remaining notes are on the crystal's structure and ground state.", "The gap in r²SCAN is typically 20 to 30% too narrow, by our tests."], "structure": {"cell": {"a": 4.206, "c": 10.272}, "sites": [["K", "2a", 0, 0, 0], ["Na", "4d", 0, 0.5, 0.25], ["B", "2b", 0, 0, 0.5], ["N", "4e", 0, 0, 0.3691]], "relaxed_in": "r²SCAN", "starting_structure": "a calculated one from the Materials Project"}, "values": {"refractive_index_at_long_wavelengths": 1.75, "electronic_permittivity": 3.08, "refractive_index_at_589_nm": 1.79, "refractive_index_at_589_nm_by_polarisation": {"across c": 1.72, "along c": 1.92}, "birefringence_at_long_wavelengths": 0.187, "birefringence_at_589_nm": 0.202, "abbe_number": 28, "onset_of_direct_absorption_at_1_per_μm_eV": 4.43, "onset_above_band_gap_eV": 1.34, "onset_of_direct_absorption_at_10_per_μm_eV": 5.6, "direct_absorption_at_589_nm_per_μm": 0, "efficiency_of_an_ideal_solar_cell_0.5_μm_thick_by_direct_absorption_percent": 0.2}, "ground_state": {"method": "r²SCAN", "program": "dft", "energy_above_hull_meV_per_atom": 0, "magnetic_order": "none"}, "notes_on_the_results": {"notes": ["Every transition is moved up by 0.66 eV, which makes the least direct gap 3.49 eV, as in HSE06. The band gap in HSE06 is 3.09 eV, and without phonons nothing is absorbed between the two.", "The transition across r²SCAN's least direct gap, at Γ, is forbidden or nearly so: its Kane energy 2|p|²/m is under 0.01 eV. The first transition at that point whose mean Kane energy is 1 eV or more lies 1.84 eV higher.", "Direct absorption that is under 1 per μm, but can still matter in a thick piece, begins at the least direct gap of 3.49 eV.", "Some polarisation reaches 1 per μm at 4.11 eV, and at 4.49 eV all of them do, a spread of 0.38 eV. By axis, it is first reached at 4.11 eV across c and 4.49 eV along c. In between, the strongest absorption falls back to 1.1 per μm, at 4.48 eV.", "Up to 10 eV, the mean ε₂, smoothed, has peaks of 5.9 at 7.7 eV and 3.0 at 9.5 eV.", "Sunlight (AM1.5G) offers 1.4 mA/cm² above the band gap of 3.09 eV, of which a film 500 nm thick on a mirror, with no reflection at its front, absorbs 0.1 by direct transitions. With only the radiative loss of a perfect absorber with that gap, a film's efficiency would be 0.2%. With so indirect a gap a real film also absorbs with a phonon's help, as silicon does, and could be far more efficient."]}, "run_times": {"this_property": ["HSE06 single point with band energies (6 atoms, 147 k-points, bands at 4 k-points): 8 s on 16 vCPUs (AMD EPYC).", "r²SCAN single point with independent-particle optics, 2 runs (6 atoms, 200 k-points): 5 s (1 k-point for the optics, 11 empty bands) and 14 s (20 empty bands) on 4 vCPUs (AMD EPYC).", "Together these used 3.4 vCPU-minutes."]}}